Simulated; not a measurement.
{"formula": "PdF4", "space_group": "Fdd2", "property": "Raman spectrum", "method": {"name": "harmonic modes at Γ, from force constants, Born charges and Raman tensors by perturbation theory in r²SCAN, with Placzek's formula for a powder's areas at 532 nm and 300 K, off resonance", "program": "The DFT code, with our own scripts for the modes, their symmetries and their areas", "known_error": "In our tests on 40 insulators, half of 110 measured Raman lines were met within 1.4%, and nine in ten within 7%; the line of largest area was the one that is measured strongest in 8 of 10 crystals (whose spectra we took from memory), and no efficiency was set against a measured one."}, "notes": ["Strongest means of largest area. Widths aren't calculated, and a narrow line may stand taller.", "Only a few kinds of bond are examined in naming a mode's motion, so it may also stretch others.", "Stability away from Γ wasn't calculated.", "The remaining notes are on the crystal's structure and ground state.", "In our tests on compounds of Rh, Ir, Pd, Pt or Au with oxygen or a halogen, the gap in r²SCAN was typically 30 to 50% narrower than HSE06's, which may itself be too wide."], "caution": "Some of these results are doubtful; see the notes after them.", "structure": {"cell": {"a": 9.159, "b": 9.426, "c": 5.793}, "sites": [["Pd", "8a", 0, 0, 0], ["F", "16b", 0.1132, 0.0894, 0.7807], ["F", "16b", 0.1144, 0.0915, 0.2589]], "relaxed_in": "r²SCAN", "starting_structure": "a calculated one from the Materials Project"}, "values": {"lines_allowed_by_symmetry": 27, "strongest_line_cm-1": 536, "strongest_line_percent_of_area": 32, "strongest_line_efficiency_1e-9_per_cm_per_sr": 2500, "total_efficiency_1e-9_per_cm_per_sr": 7900, "lines": [{"frequency_cm-1": 64, "symmetry": "A1", "area_percent_of_strongest": 3, "kinetic_energy_and_motion": "F 100%"}, {"frequency_cm-1": 137, "symmetry": "B2", "area_percent_of_strongest": 1, "kinetic_energy_and_motion": "F 75%, Pd 25%"}, {"frequency_cm-1": 142, "symmetry": "B1", "area_percent_of_strongest": 3, "kinetic_energy_and_motion": "F 82%, Pd 18%"}, {"frequency_cm-1": 147, "symmetry": "B2", "area_percent_of_strongest": 2, "kinetic_energy_and_motion": "F 94%"}, {"frequency_cm-1": 149, "symmetry": "B1", "area_percent_of_strongest": "<1", "kinetic_energy_and_motion": "F 82%, Pd 18%"}, {"frequency_cm-1": 169, "symmetry": "A2", "area_percent_of_strongest": 4, "kinetic_energy_and_motion": "Pd 68%, F 32%"}, {"frequency_cm-1": 194, "symmetry": "A1", "area_percent_of_strongest": 13, "kinetic_energy_and_motion": "F 95%"}, {"frequency_cm-1": 200, "symmetry": "A2", "area_percent_of_strongest": "<1", "kinetic_energy_and_motion": "F 100%"}, {"frequency_cm-1": 212, "symmetry": "A1", "area_percent_of_strongest": 4, "kinetic_energy_and_motion": "F 99%"}, {"frequency_cm-1": 241, "symmetry": "B2", "area_percent_of_strongest": "<1", "kinetic_energy_and_motion": "F 81%, Pd 19%"}, {"frequency_cm-1": 248, "symmetry": "A2", "area_percent_of_strongest": "<1", "kinetic_energy_and_motion": "F 100%"}, {"frequency_cm-1": 259, "symmetry": "B1", "area_percent_of_strongest": "<1", "kinetic_energy_and_motion": "F 84%, Pd 16%"}, {"frequency_cm-1": 282, "symmetry": "A2", "area_percent_of_strongest": 10, "kinetic_energy_and_motion": "F 89%"}, {"frequency_cm-1": 284, "symmetry": "B2", "area_percent_of_strongest": "<1", "kinetic_energy_and_motion": "F 60%, Pd 40%"}, {"frequency_cm-1": 297, "symmetry": "B1", "area_percent_of_strongest": "<1", "kinetic_energy_and_motion": "F 60%, Pd 40%"}, {"frequency_cm-1": 369, "symmetry": "B1", "area_percent_of_strongest": 2, "kinetic_energy_and_motion": "F 90%"}, {"frequency_cm-1": 380, "symmetry": "B2", "area_percent_of_strongest": 4, "kinetic_energy_and_motion": "F 90%; stretches Pd–F"}, {"frequency_cm-1": 399, "symmetry": "A2", "area_percent_of_strongest": "<1", "kinetic_energy_and_motion": "F 98%"}, {"frequency_cm-1": 441, "symmetry": "A1", "area_percent_of_strongest": 34, "kinetic_energy_and_motion": "F 85%"}, {"frequency_cm-1": 536, "symmetry": "A1", "area_percent_of_strongest": 100, "kinetic_energy_and_motion": "F 98%; stretches Pd–F"}, {"frequency_cm-1": 539, "symmetry": "B1", "area_percent_of_strongest": 7, "kinetic_energy_and_motion": "F 79%, Pd 21%; stretches Pd–F"}, {"frequency_cm-1": 542, "symmetry": "B2", "area_percent_of_strongest": 4, "kinetic_energy_and_motion": "F 77%, Pd 23%; stretches Pd–F"}, {"frequency_cm-1": 543, "symmetry": "A2", "area_percent_of_strongest": 78, "kinetic_energy_and_motion": "F 99%; stretches Pd–F"}, {"frequency_cm-1": 650, "symmetry": "A2", "area_percent_of_strongest": "<1", "kinetic_energy_and_motion": "F 83%, Pd 17%; stretches Pd–F"}, {"frequency_cm-1": 662, "symmetry": "B1", "area_percent_of_strongest": 10, "kinetic_energy_and_motion": "F 82%, Pd 18%; stretches Pd–F"}, {"frequency_cm-1": 662, "symmetry": "B2", "area_percent_of_strongest": 11, "kinetic_energy_and_motion": "F 81%, Pd 19%; stretches Pd–F"}, {"frequency_cm-1": 669, "symmetry": "A1", "area_percent_of_strongest": 17, "kinetic_energy_and_motion": "F 81%, Pd 19%; stretches Pd–F"}], "optical_modes_by_where_symmetry_allows_them": {"Raman": "7A2", "Raman and infrared": "6A1 + 7B1 + 7B2"}, "mean_electronic_permittivity": 4.04}, "ground_state": {"method": "r²SCAN", "program": "dft", "energy_above_hull_meV_per_atom": 0, "magnetic_order": "none"}, "notes_on_the_results": {"notes": ["The line at 543 cm⁻¹ is 78% as strong as the strongest, so the calculation's error could make them change places.", "In the vibration at 536 cm⁻¹, with the largest move of an atom taken as 0.1 Å, the first-order changes of length include −0.09 to +0.09 Å for Pd–F (1.84 to 2.02 Å long, and changing most at 1.94).", "For the three strongest lines, the sites with at least 15% of the kinetic energy are: F2 (97%) in the A1 line at 536 cm⁻¹; F2 (98%) in the A2 line at 543 cm⁻¹; F2 (76%) in the A1 line at 441 cm⁻¹. An element's sites are numbered in the structure's order.", "With a least direct gap of only 1.32 eV in r²SCAN, the Raman strengths are rough, and in our test a gap of 1.2 eV gave ZnO the wrong strongest line. They grow fast as a gap narrows, so any error in the gap shows in them, and a laser of 2.33 eV that is near the real gap, or above it, gives other strengths, by resonance.", "Polar modes are given at their transverse frequencies, with only the Raman area that is scattered within about 15 cm⁻¹ of those. Their longitudinal and oblique waves scatter at other frequencies, up to 687 cm⁻¹, and are left out of the lines, the total and the shares.", "The remaining notes are on the crystal's structure and ground state.", "The crystal's relaxation began in space group Cc with 10 atoms in the primitive cell, and ended within 0.03 Å of the higher symmetry of space group Fdd2."]}, "run_times": {"this_property": ["r²SCAN DFPT Γ-point phonons, permittivity and Born charges with their ground state (10 atoms, 6×6×6 k-mesh, further k-points of its own for the field's response): 55 s on 16 vCPUs (Intel Xeon).", "r²SCAN DFPT Raman tensors and χ⁽²⁾ with their ground state (10 atoms, 5×5×5 k-mesh, further k-points of its own for the field's response): 70 s on 16 vCPUs (Intel Xeon).", "Together these used 33 vCPU-minutes."]}}